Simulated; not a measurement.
{"subject": "Diffusion of Nb in place of Al, with one Al vacancy, along the Σ3 (112)[1-10] symmetric tilt boundary of Al3Sc (L12)", "series": ["Vacancies, alone or with a guest, diffusing along the Σ3 (112)[1-10] symmetric tilt boundary of Al3Sc (L12), in which the moving element changes", "Diffusion of Nb in place of Al, with one Al vacancy, along grain boundaries of Al3Sc (L12), in which the boundary changes"], "method": "Plane-wave PAW r²SCAN, at a cutoff of 330 eV, with no spin–orbit coupling, zero-point energy, tunnelling or entropy. The periodic cell has 240 sites and one defect, 13.6 Å from its images. Its size is fixed, as are the atoms at its second boundary, 12.8 Å away. The perfect crystal's cell has 108 sites, and meshes that are about as dense. A learned potential proposed the defect's forms and the hops between them, some of several atoms at once, within about 4.5 Å of the boundary. An optimiser of ours then relaxed on r²SCAN's forces the forms that might be lowest, and the forms and saddles of the lowest routes, aiming at 0.03 eV/Å, on 2 k-points and with a Gaussian smearing of 0.25 eV. Those runs had no spin. It passed by those of the host's hops that the potential, corrected by the case's DFT results, put about 0.3 eV or more under their route's top. Hops in which atoms pass from site to site in a ring round the cell, or that take an antisite about half its width from the rest of the defect, were left out. Each relaxed hop was traced from end to end, in steps that move no atom by more than about 1 Å, so a short one may have no points but its ends and its top. No frequencies were calculated. Each energy is a single point on 15 k-points, with a search for lower electronic states, extrapolated from a smearing of 0.15 eV. There the program solves a few k-points and interpolates to the rest, and the search's trials take a coarser mesh. The other methods are such single points on r²SCAN's deciding structures, on 15 k-points, scaled to their own volume of Al3Sc: PBEsol (300 eV, lengths × 0.9961) and RPBE (300 eV, lengths × 1.0128). Lengths, charges and moments are r²SCAN's. A route is a chain of hops that carries Nb on without end, at least partly along the named direction, and its migration barrier is its highest point over that defect's lowest form. A guest and its vacancy or extra atom travel together, within about half the cell's width, so routes on which they part are left out. Of the host's atoms only Al was sent from site to site, so forms and routes with antisites weren't sought, though any that turned up count. They could raise or lower the barrier. Each migration barrier counts from the lowest state in its own cell, so where the boundary binds the mover it can have a higher one than the crystal and still carry more.", "known_errors": "In random cases without a gap, a second search, twice as hard and on another potential, changed the easiest direction's value by 0.03 eV on average (2% of the mean value), and by over 0.1 eV in 4 of 32, and the other direction's by 0.02 eV on average (1% of the mean value), and by over 0.1 eV in 3 of 32. In tests, mostly of metals' grain boundaries, a new search in a cell of about twice the area changed the easiest direction's value by 0.15 eV on average (8% of the mean value), and by over 0.1 eV in 7 of 12, and the other direction's by 0.13 eV on average (6% of the mean value), and by over 0.1 eV in 3 of 11. One ordered boundary or interface at 0 K isn't a real one, which is more disordered and has many routes. ", "lab_check": "Too few measurements could be compared to pass or fail our migration barriers in conducting compounds. The mean error of r²SCAN was 1.56 eV for 3 loosely measured activation energies of guests in films of TiN (205% of their size, with all of ours too high). Such measurements disagree widely, and a film may have open gaps between its grains.", "clean_boundary": {"method": "r²SCAN", "crystal": "L12", "sigma": 3, "disorientation_deg": 60.0, "energy_J_m2": 0.94, "excess_volume_A": 0.29, "roomiest_hole_radius_A": 2.17, "roomiest_hole_radius_in_the_bulk_A": 2.04, "repeat_in_coincidence_cells": 2, "found_by": "A search of 9,263 trials on interatomic potentials, ranked by the learned PET-MAD, varied the grains' slide, the boundary's number of atoms and its repeat, at the crystal's composition. r²SCAN relaxed the lowest candidates, and this is the lowest of those that ended soundly, or the simplest that ties with it. Another form lies within 3% of its energy.", "parted_faces": "That work of separation is to the faces that its cut leaves. "}, "in_the_perfect_crystal": [{"defect": "Nb in place of Al, with one Al vacancy", "searched": {"PET-MAD": {"starts": 30, "forms": 9, "paths": 21}, "r²SCAN": {"forms": 5, "paths": 3}}, "forms": [{"form": "A", "Nb": {"neighbours_A": {"Al": [2.83, 2.83, 2.83, 2.83, 2.83, 2.83, 2.84, 2.84], "Sc": [2.92, 2.92, 2.96, 2.96]}, "next_atom_beyond_those_A": 4.06, "Voronoi_volume_A3": 16.7, "from_the_nearest_Al_site_A": 0.01, "Bader_charge_e": -0.37}, "emptiest_Al_site_before_it_was_emptied": {"neighbours_A": {"Sc": [2.89, 2.89, 2.89, 2.89], "Al": [2.89, 2.89, 2.89, 2.89, 2.89, 2.89, 2.89, 2.89]}, "next_atom_beyond_those_A": 4.09, "Voronoi_volume_A3": 17.1}, "nearest_atom_to_that_site_now_A": 2.86, "Nb_to_that_A": 4.07, "over_the_lowest_form_eV": {"r²SCAN": 0.0}}, {"form": "B", "Nb": {"neighbours_A": {"Al": [2.8, 2.8, 2.83, 2.84, 2.87, 2.87, 2.89], "Sc": [2.93, 2.93, 2.97, 2.97]}, "next_atom_beyond_those_A": 3.93, "Voronoi_volume_A3": 18.5, "from_the_nearest_Al_site_A": 0.1, "Bader_charge_e": -0.32}, "emptiest_Al_site_before_it_was_emptied": {"neighbours_A": {"Sc": [2.89, 2.89, 2.89, 2.89], "Al": [2.89, 2.89, 2.89, 2.89, 2.89, 2.89, 2.89, 2.89]}, "next_atom_beyond_those_A": 4.09, "Voronoi_volume_A3": 17.1}, "nearest_atom_to_that_site_now_A": 2.8, "Nb_to_that_A": 2.8, "over_the_lowest_form_eV": {"r²SCAN": 0.54}}], "main_hops": [{"hop": 1, "between_forms": ["one that isn't listed", "B"], "atoms_that_move_A": [["Al", 2.83]], "Al_at_the_top": {"neighbours_A": {"Al": [2.51, 2.52, 2.92], "Sc": [2.79, 2.79], "Nb": [2.83]}, "next_atom_beyond_those_A": 3.46, "Voronoi_volume_A3": 21.5, "Bader_charge_e": -0.75}, "top_over_the_lowest_form_eV": {"r²SCAN": 1.3}}, {"hop": 2, "between_forms": ["B", "B"], "atoms_that_move_A": [["Nb", 2.7]], "Nb_at_the_top": {"neighbours_A": {"Al": [2.62, 2.62, 3.02, 3.02, 3.14, 3.15], "Sc": [2.75, 2.75]}, "next_atom_beyond_those_A": 3.74, "Voronoi_volume_A3": 21.4, "Bader_charge_e": -0.57}, "top_over_its_two_ends_eV": {"r²SCAN": [0.82, 0.82]}, "top_over_the_lowest_form_eV": {"r²SCAN": 1.36}}], "lowest_route_in_any_direction": {"hops_in_a_repeat": 6, "repeat_A": 4.09, "highest_hop": 2, "migration_barrier_eV": {"r²SCAN": 1.36, "PBEsol": 1.31, "RPBE": 1.34}}}], "at_the_boundary": [{"defect": "Nb in place of Al, with one Al vacancy", "searched": {"PET-MAD": {"starts": 292, "forms": 282, "paths": 540}, "r²SCAN": {"forms": 31, "paths": 15, "further_tops_looked_at": 24}}, "forms": [{"form": "A", "Nb": {"height_A": 0.38, "neighbours_A": {"Al": [2.68, 2.68, 2.77, 2.77, 2.79, 2.79, 2.8, 2.86], "Sc": [3.0, 3.01]}, "next_atom_beyond_those_A": 3.85, "Voronoi_volume_A3": 17.4, "from_the_nearest_Al_site_A": 1.29, "Bader_charge_e": -0.56}, "emptiest_Al_site_before_it_was_emptied": {"height_A": 1.86, "neighbours_A": {"Al": [2.76, 2.78, 2.81, 2.84, 2.84, 2.86, 2.93, 2.99], "Sc": [2.91, 2.91, 2.92]}, "next_atom_beyond_those_A": 3.93, "Voronoi_volume_A3": 17.4}, "nearest_atom_to_that_site_now_A": 1.52, "Nb_to_that_A": 3.68, "host_atoms_well_off_their_sites": 1, "over_the_lowest_form_eV": {"r²SCAN": 0.0}}, {"form": "B", "Nb": {"height_A": 0.06, "neighbours_A": {"Al": [2.49, 2.87, 2.88, 2.88, 2.98, 2.99], "Sc": [2.77]}, "next_atom_beyond_those_A": 3.4, "Voronoi_volume_A3": 21.2, "from_the_nearest_Al_site_A": 1.43}, "emptiest_Al_site_before_it_was_emptied": {"height_A": 0.35, "neighbours_A": {"Al": [2.67, 2.78, 2.78, 2.82, 2.85, 2.9, 2.91], "Sc": [2.77, 2.79, 2.84]}, "next_atom_beyond_those_A": 3.46, "Voronoi_volume_A3": 17.1}, "nearest_atom_to_that_site_now_A": 1.43, "Nb_to_that_A": 1.43, "over_the_lowest_form_eV": {"r²SCAN": 1.64}}, {"form": "C", "Nb": {"height_A": 0.81, "neighbours_A": {"Al": [2.71, 2.72, 2.81, 2.83, 2.91, 2.94, 2.98], "Sc": [2.9, 2.92, 3.02, 3.04]}, "next_atom_beyond_those_A": 3.83, "Voronoi_volume_A3": 17.7, "from_the_nearest_Al_site_A": 0.14, "Bader_charge_e": -0.54}, "emptiest_Al_site_before_it_was_emptied": {"height_A": 2.75, "neighbours_A": {"Al": [2.73, 2.82, 2.85, 2.86, 2.87, 2.87, 2.93, 3.03], "Sc": [2.88, 2.89, 2.9, 3.02]}, "next_atom_beyond_those_A": 3.99, "Voronoi_volume_A3": 17.0}, "nearest_atom_to_that_site_now_A": 2.6, "Nb_to_that_A": 5.96, "over_the_lowest_form_eV": {"r²SCAN": 2.01}}, {"form": "D", "Nb": {"height_A": 0.3, "neighbours_A": {"Al": [2.67, 2.75, 2.78, 2.79, 2.83, 2.86, 2.92, 3.23], "Sc": [2.79, 2.86, 2.91]}, "next_atom_beyond_those_A": 3.88, "Voronoi_volume_A3": 17.0, "from_the_nearest_Al_site_A": 0.07, "Bader_charge_e": -0.47}, "emptiest_Al_site_before_it_was_emptied": {"height_A": 0.89, "neighbours_A": {"Al": [2.73, 2.76, 2.79, 2.85, 2.86, 2.91, 2.92, 3.04], "Sc": [2.95, 2.98, 3.08]}, "next_atom_beyond_those_A": 3.94, "Voronoi_volume_A3": 17.8}, "nearest_atom_to_that_site_now_A": 2.65, "Nb_to_that_A": 3.96, "over_the_lowest_form_eV": {"r²SCAN": 2.11}}, {"form": "E", "Nb": {"height_A": 0.34, "neighbours_A": {"Al": [2.61, 2.65, 2.75, 2.83, 2.84, 2.84], "Sc": [2.74, 2.89, 3.07]}, "next_atom_beyond_those_A": 3.51, "Voronoi_volume_A3": 18.1, "from_the_nearest_Al_site_A": 0.55}, "emptiest_Al_site_before_it_was_emptied": {"height_A": 0.87, "neighbours_A": {"Sc": [2.82, 2.82, 3.1], "Al": [2.84, 2.84, 2.9, 2.9, 2.98, 2.98, 3.04, 3.04]}, "next_atom_beyond_those_A": 3.5, "Voronoi_volume_A3": 18.5}, "nearest_atom_to_that_site_now_A": 2.62, "Nb_to_that_A": 3.42, "over_the_lowest_form_eV": {"r²SCAN": 2.24}}, {"form": "F", "Nb": {"height_A": 0.77, "neighbours_A": {"Al": [2.7, 2.71, 2.83, 2.85, 2.91, 2.98, 2.98], "Sc": [2.85, 2.94, 3.04, 3.06]}, "next_atom_beyond_those_A": 3.75, "Voronoi_volume_A3": 17.8, "from_the_nearest_Al_site_A": 0.19, "Bader_charge_e": -0.51}, "emptiest_Al_site_before_it_was_emptied": {"height_A": 3.41, "neighbours_A": {"Al": [2.77, 2.85, 2.85, 2.88, 2.91, 2.96, 3.01], "Sc": [2.86, 2.91, 2.94, 2.98]}, "next_atom_beyond_those_A": 3.58, "Voronoi_volume_A3": 18.0}, "nearest_atom_to_that_site_now_A": 2.71, "Nb_to_that_A": 4.73, "over_the_lowest_form_eV": {"r²SCAN": 2.28}}], "main_hops": [{"hop": 1, "between_forms": ["B", "D"], "atoms_that_move_A": [["Al", 2.83], ["Nb", 1.38]], "Nb_at_the_top": {"height_A": 0.22, "neighbours_A": {"Al": [2.64, 2.78, 2.82, 2.85, 2.89, 2.96, 3.13, 3.23], "Sc": [2.8, 2.83, 2.96]}, "next_atom_beyond_those_A": 3.97, "Voronoi_volume_A3": 17.7}, "top_over_its_two_ends_eV": {"r²SCAN": [0.95, 0.48]}, "top_over_the_lowest_form_eV": {"r²SCAN": 2.59}}, {"hop": 2, "between_forms": ["B", "E"], "atoms_that_move_A": [["Al", 2.94], ["Nb", 1.54]], "Nb_at_the_top": {"height_A": 0.44, "neighbours_A": {"Al": [2.56, 2.65, 2.71, 2.75, 2.82, 2.85, 3.24, 3.33], "Sc": [2.73, 2.98, 3.08]}, "next_atom_beyond_those_A": 3.82, "Voronoi_volume_A3": 17.2}, "top_over_its_two_ends_eV": {"r²SCAN": [1.08, 0.48]}, "top_over_the_lowest_form_eV": {"r²SCAN": 2.72}}, {"hop": 3, "between_forms": ["F", "C"], "atoms_that_move_A": [["Al", 2.75]], "Al_at_the_top": {"height_A": 3.28, "neighbours_A": {"Al": [2.56, 2.62, 2.99, 3.03, 3.11], "Sc": [2.79, 2.95]}, "next_atom_beyond_those_A": 3.61, "Voronoi_volume_A3": 22.3, "Bader_charge_e": -0.62}, "top_over_its_two_ends_eV": {"r²SCAN": [0.63, 0.9]}, "top_over_the_lowest_form_eV": {"r²SCAN": 2.91}}], "lowest_route_along_[1-10]": {"hops_in_a_repeat": 28, "repeat_A": {"[1-10]": 11.56, "[11-1]": 0.0}, "highest_hop": 3, "migration_barrier_eV": {"r²SCAN": 2.91, "PBEsol": 2.62, "RPBE": 2.48}}, "lowest_route_along_[11-1]": {"hops_in_a_repeat": 11, "repeat_A": {"[1-10]": 0.0, "[11-1]": 7.08}, "highest_hop": 2, "migration_barrier_eV": {"r²SCAN": 2.72, "PBEsol": 2.49, "RPBE": 2.38}}}], "result": {"in the perfect crystal": {"migration_barrier_eV": {"r²SCAN": 1.36, "PBEsol": 1.31, "RPBE": 1.34}}, "along [1-10]": {"migration_barrier_eV": {"r²SCAN": 2.91, "PBEsol": 2.62, "RPBE": 2.48}}, "along [11-1]": {"migration_barrier_eV": {"r²SCAN": 2.72, "PBEsol": 2.49, "RPBE": 2.38}}, "segregation_energy_eV_negative_if_bound": {"r²SCAN": -1.86, "PBEsol": -1.58, "RPBE": -1.43}, "easiest_top_over_the_lowest_state_in_the_perfect_crystal_eV": {"r²SCAN": 0.86, "PBEsol": 0.91, "RPBE": 0.95}, "easiest_direction_less_the_perfect_crystal_eV": {"r²SCAN": 1.36, "PBEsol": 1.18, "RPBE": 1.04}, "agreement": "The methods agree on the sign. In r²SCAN, PBEsol and RPBE the migration barrier is higher along the boundary. They span 0.32 eV, or 24% of the largest.", "with_the_segregation_energy_counted": {"about": "That difference plus the segregation energy is the change in the activation energy of the flux that this defect carries, while it's dilute and in equilibrium with the perfect crystal. A strongly bound one soon fills its sites, and then gains less. Another defect may carry more.", "easiest_direction_less_the_perfect_crystal_eV": {"r²SCAN": -0.5, "PBEsol": -0.4, "RPBE": -0.39}, "agreement": "The methods agree on the sign. In r²SCAN, PBEsol and RPBE that flux has a lower activation energy along the boundary. They span 0.11 eV, or 22% of the largest."}, "log10_rates": {"about": "The common logarithm of (kT/h) exp(−E/kT), per second, with that migration barrier as E. The prefactor is assumed, and entropies and correlation are left out, so it may be off by a few powers of ten. It's for a defect that is already there.", "at_100_C": {"easiest direction": {"r²SCAN": -23.8, "PBEsol": -20.7, "RPBE": -19.3, "spread": 4.5}, "perfect crystal": {"r²SCAN": -5.5, "PBEsol": -4.8, "RPBE": -5.2, "spread": 0.7}}, "at_400_C": {"easiest direction": {"r²SCAN": -7.2, "PBEsol": -5.5, "RPBE": -4.7, "spread": 2.5}, "perfect crystal": {"r²SCAN": 3.0, "PBEsol": 3.3, "RPBE": 3.1, "spread": 0.3}}}}, "structures": {"of": "Nb in place of Al, with one Al vacancy, at the boundary, relaxed in r²SCAN", "cell_A": [[11.5587, 7.0782, 0.0], [-11.5587, 7.0782, 0.0], [0.0, 0.0, 25.6101]], "boundary_at_z_A": 12.81, "symbols": "Sc Sc Sc Sc Sc Sc Sc Sc Sc Sc Al Al Al Al Al Al Al Al Al Al Al Al Al Al Al Al Al Al Al Al Al Al Al Al Al Al Al Al Al Al Sc Sc Sc Sc Sc Sc Sc Sc Sc Sc Sc Sc Sc Sc Sc Sc Sc Sc Sc Sc Sc Sc Sc Sc Sc Sc Sc Sc Sc Sc Sc Sc Sc Sc Sc Sc Sc Sc Sc Sc Sc Sc Sc Sc Sc Sc Sc Sc Sc Sc Al Al Al Al Al Al Al Al Al Al Al Al Al Al Al Al Al Al Al Al Al Al Al Al Al Al Al Al Al Al Al Al Al Al Al Al Al Al Al Al Al Al Al Al Al Al Al Al Al Al Al Al Al Al Al Al Al Al Al Al Al Al Al Al Al Al Al Al Al Al Al Al Al Al Al Al Al Al Al Al Al Al Al Al Al Al Al Al Al Al Al Al Al Al Al Al Al Al Al Al Al Al Al Al Al Al Al Al Al Al Al Al Al Al Al Al Al Al Al Al Al Al Al Al Al Al Al Al Al Al Al Al Al Al Al Al Al Al Al Al Al Al Al Al Al Al Al Al Nb", "lowest_form_A": [[0.0, 2.24, 0.12], [2.96, 2.21, 0.86], [8.6, 2.21, 0.86], [2.88, 4.8, 23.65], [8.68, 4.8, 23.65], [0.0, 9.32, 0.12], [2.96, 9.29, 0.86], [8.6, 9.29, 0.86], [2.88, 11.88, 23.65], [8.68, 11.88, 23.65], [4.39, 4.61, 0.35], [7.17, 4.61, 0.35], [1.48, 4.7, 0.42], [10.07, 4.7, 0.42], [5.78, 2.12, 0.87], [1.39, 7.02, 1.83], [10.17, 7.02, 1.83], [7.18, 6.94, 1.86], [4.37, 6.94, 1.86], [5.78, 4.84, 23.7], [0.0, 4.73, 23.75], [10.0, 0.05, 24.72], [7.21, 0.09, 24.72], [4.35, 0.09, 24.72], [1.56, 0.05, 24.72], [4.39, 11.69, 0.35], [7.17, 11.69, 0.35], [1.48, 11.78, 0.42], [10.07, 11.78, 0.42], [5.78, 9.2, 0.87], [1.39, 14.1, 1.83], [10.17, 14.1, 1.83], [7.18, 14.02, 1.86], [4.37, 14.02, 1.86], [5.78, 11.91, 23.7], [0.0, 11.81, 23.75], [10.0, 7.13, 24.72], [7.21, 7.17, 24.72], [4.35, 7.17, 24.72], [1.56, 7.13, 24.72], [5.78, 4.57, 2.78], [-0.0, 4.62, 2.78], [8.68, 6.98, 4.35], [2.88, 6.98, 4.35], [-0.0, 2.26, 5.98], [5.78, 2.24, 5.98], [2.88, 4.62, 7.72], [8.68, 4.62, 7.72], [5.78, 6.97, 9.3], [-0.02, 6.99, 9.4], [8.67, 2.33, 10.88], [2.89, 2.33, 10.88], [0.03, 4.81, 12.93], [8.49, 4.9, 13.7], [3.07, 4.9, 13.7], [5.78, 2.5, 15.62], [0.02, 2.46, 15.61], [2.88, 0.1, 17.18], [8.68, 0.1, 17.18], [0.0, 4.81, 18.78], [5.78, 4.82, 18.84], [8.67, 2.46, 20.58], [2.89, 2.46, 20.58], [5.78, 0.12, 22.15], [-0.0, 0.09, 22.21], [5.78, 11.64, 2.78], [0.0, 11.7, 2.78], [8.67, 14.05, 4.36], [2.89, 14.05, 4.36], [0.01, 9.34, 5.98], [5.78, 9.33, 5.99], [2.9, 11.7, 7.76], [8.67, 11.7, 7.76], [5.78, 14.06, 9.36], [0.02, 14.07, 9.4], [8.65, 9.32, 10.89], [2.91, 9.32, 10.89], [-0.03, 11.89, 12.93], [8.58, 11.88, 13.64], [2.98, 11.89, 13.64], [5.78, 9.57, 15.61], [-0.02, 9.54, 15.61], [2.9, 7.18, 17.13], [8.65, 7.18, 17.12], [0.0, 11.89, 18.78], [5.78, 11.9, 18.81], [8.66, 9.54, 20.57], [2.89, 9.54, 20.57], [5.78, 7.2, 22.13], [0.0, 7.17, 22.21], [8.66, 4.58, 2.74], [2.9, 4.58, 2.74], [1.42, 2.22, 3.4], [10.14, 2.22, 3.4], [7.22, 2.2, 3.46], [4.34, 2.2, 3.46], [0.0, 6.99, 4.35], [5.78, 6.97, 4.35], [1.44, 4.63, 5.21], [10.12, 4.63, 5.21], [7.23, 4.62, 5.21], [4.33, 4.62, 5.21], [8.68, 2.26, 5.98], [2.88, 2.26, 5.98], [4.33, 6.98, 6.83], [7.23, 6.98, 6.83], [10.13, 6.98, 6.86], [1.43, 6.98, 6.86], [-0.01, 4.63, 7.75], [5.78, 4.61, 7.68], [7.23, 2.25, 8.47], [4.33, 2.25, 8.47], [10.13, 2.26, 8.49], [1.43, 2.26, 8.49], [8.68, 6.98, 9.34], [2.88, 6.98, 9.34], [1.44, 4.7, 10.31], [10.12, 4.7, 10.31], [7.26, 4.68, 10.19], [4.3, 4.68, 10.2], [5.78, 2.3, 10.91], [0.0, 2.35, 10.97], [1.55, 7.02, 11.92], [4.33, 6.94, 11.85], [7.23, 6.94, 11.84], [10.02, 7.02, 11.92], [7.21, 2.4, 13.23], [4.35, 2.4, 13.23], [10.06, 2.38, 13.25], [1.5, 2.38, 13.25], [10.16, 0.02, 14.63], [1.4, 0.02, 14.64], [4.38, 0.1, 14.69], [7.19, 0.1, 14.69], [2.91, 2.5, 15.58], [8.65, 2.5, 15.58], [10.11, 4.87, 16.2], [1.45, 4.87, 16.2], [4.35, 4.85, 16.34], [7.21, 4.86, 16.33], [0.0, 0.08, 17.16], [5.78, 0.1, 17.18], [10.11, 2.44, 18.05], [1.45, 2.44, 18.05], [4.33, 2.45, 18.06], [7.22, 2.45, 18.06], [2.88, 4.82, 18.8], [8.68, 4.82, 18.8], [7.23, 0.11, 19.68], [4.33, 0.11, 19.68], [1.44, 0.1, 19.68], [10.12, 0.1, 19.68], [-0.0, 2.45, 20.56], [5.78, 2.48, 20.57], [4.32, 4.86, 21.28], [7.23, 4.86, 21.28], [1.43, 4.83, 21.28], [10.13, 4.83, 21.28], [2.9, 0.12, 22.19], [8.66, 0.12, 22.19], [10.06, 2.38, 23.18], [1.49, 2.38, 23.18], [4.36, 2.41, 23.3], [7.2, 2.42, 23.3], [8.66, 11.66, 2.74], [2.9, 11.66, 2.74], [1.42, 9.31, 3.41], [10.14, 9.3, 3.41], [7.22, 9.29, 3.47], [4.34, 9.28, 3.47], [0.0, 14.07, 4.35], [5.78, 14.04, 4.35], [1.45, 11.71, 5.22], [10.11, 11.71, 5.22], [7.23, 11.7, 5.23], [4.34, 11.7, 5.23], [8.68, 9.35, 5.99], [2.89, 9.35, 5.99], [4.33, 14.04, 6.87], [7.23, 14.05, 6.87], [10.12, 14.06, 6.87], [1.45, 14.06, 6.87], [0.01, 11.7, 7.75], [5.78, 11.69, 7.76], [7.23, 9.32, 8.48], [4.34, 9.32, 8.48], [10.12, 9.34, 8.5], [1.44, 9.34, 8.5], [8.65, 14.06, 9.4], [2.91, 14.05, 9.4], [1.52, 11.77, 10.4], [10.04, 11.77, 10.39], [7.2, 11.74, 10.48], [4.37, 11.74, 10.48], [5.78, 9.35, 10.93], [0.0, 9.42, 10.97], [1.56, 14.11, 11.92], [4.33, 14.07, 11.94], [7.23, 14.07, 11.94], [10.0, 14.1, 11.92], [7.21, 9.29, 13.28], [4.35, 9.3, 13.28], [10.1, 9.43, 13.25], [1.46, 9.43, 13.25], [5.78, 11.96, 13.69], [10.24, 7.12, 14.64], [1.33, 7.12, 14.64], [5.79, 6.74, 14.38], [2.89, 9.59, 15.57], [8.67, 9.59, 15.57], [10.14, 11.92, 16.2], [1.43, 11.92, 16.2], [4.33, 11.94, 16.29], [7.23, 11.94, 16.29], [0.0, 7.16, 17.16], [5.78, 7.17, 17.16], [10.11, 9.52, 18.03], [1.44, 9.52, 18.03], [4.32, 9.53, 18.02], [7.23, 9.53, 18.02], [2.88, 11.89, 18.8], [8.68, 11.89, 18.8], [7.24, 7.19, 19.66], [4.32, 7.19, 19.66], [1.45, 7.18, 19.67], [10.11, 7.18, 19.67], [0.0, 9.53, 20.56], [5.78, 9.56, 20.55], [4.33, 11.93, 21.28], [7.23, 11.93, 21.28], [1.43, 11.91, 21.29], [10.13, 11.9, 21.29], [2.9, 7.2, 22.19], [8.66, 7.2, 22.19], [10.06, 9.46, 23.18], [1.49, 9.46, 23.18], [4.36, 9.49, 23.28], [7.2, 9.49, 23.28], [5.78, 4.65, 12.42]], "top_of_the_easiest_route_A": [[0.0, 2.24, 0.12], [2.96, 2.21, 0.86], [8.6, 2.21, 0.86], [2.88, 4.8, 23.65], [8.68, 4.8, 23.65], [0.0, 9.32, 0.12], [2.96, 9.29, 0.86], [8.6, 9.29, 0.86], [2.88, 11.88, 23.65], [8.68, 11.88, 23.65], [4.39, 4.61, 0.35], [7.17, 4.61, 0.35], [1.48, 4.7, 0.42], [10.07, 4.7, 0.42], [5.78, 2.12, 0.87], [1.39, 7.02, 1.83], [10.17, 7.02, 1.83], [7.18, 6.94, 1.86], [4.37, 6.94, 1.86], [5.78, 4.84, 23.7], [0.0, 4.73, 23.75], [10.0, 0.05, 24.72], [7.21, 0.09, 24.72], [4.35, 0.09, 24.72], [1.56, 0.05, 24.72], [4.39, 11.69, 0.35], [7.17, 11.69, 0.35], [1.48, 11.78, 0.42], [10.07, 11.78, 0.42], [5.78, 9.2, 0.87], [1.39, 14.1, 1.83], [10.17, 14.1, 1.83], [7.18, 14.02, 1.86], [4.37, 14.02, 1.86], [5.78, 11.91, 23.7], [0.0, 11.81, 23.75], [10.0, 7.13, 24.72], [7.21, 7.17, 24.72], [4.35, 7.17, 24.72], [1.56, 7.13, 24.72], [5.78, 4.56, 2.78], [0.01, 4.62, 2.78], [8.68, 6.96, 4.35], [2.89, 6.96, 4.36], [0.01, 2.25, 5.99], [5.78, 2.24, 6.0], [2.91, 4.61, 7.79], [8.67, 4.6, 7.76], [5.79, 6.95, 9.34], [-0.02, 6.99, 9.43], [8.73, 2.29, 10.83], [2.97, 2.31, 10.99], [-0.02, 4.86, 12.92], [8.4, 4.72, 13.6], [2.95, 4.89, 13.64], [5.84, 2.48, 15.59], [-0.02, 2.47, 15.6], [2.88, 0.14, 17.12], [8.65, 0.13, 17.17], [-0.01, 4.82, 18.77], [5.77, 4.84, 18.82], [8.67, 2.47, 20.59], [2.89, 2.48, 20.57], [5.78, 0.13, 22.14], [-0.0, 0.1, 22.21], [5.78, 11.64, 2.77], [0.0, 11.7, 2.78], [8.68, 14.04, 4.35], [2.88, 14.05, 4.36], [0.01, 9.33, 5.96], [5.78, 9.31, 5.99], [2.89, 11.69, 7.75], [8.69, 11.67, 7.71], [5.77, 13.98, 9.26], [0.01, 14.07, 9.4], [8.67, 9.34, 10.84], [2.9, 9.37, 10.85], [-0.01, 11.95, 12.92], [8.57, 11.98, 13.69], [2.94, 11.98, 13.66], [5.77, 9.55, 15.61], [0.04, 9.56, 15.62], [2.88, 7.18, 17.15], [8.67, 7.2, 17.18], [0.0, 11.9, 18.78], [5.77, 11.9, 18.84], [8.66, 9.55, 20.58], [2.89, 9.55, 20.58], [5.78, 7.21, 22.15], [-0.0, 7.18, 22.22], [8.66, 4.57, 2.74], [2.9, 4.57, 2.74], [1.43, 2.22, 3.41], [10.14, 2.22, 3.41], [7.22, 2.2, 3.47], [4.34, 2.2, 3.47], [0.01, 6.98, 4.35], [5.78, 6.96, 4.35], [1.46, 4.62, 5.23], [10.12, 4.62, 5.22], [7.23, 4.61, 5.23], [4.33, 4.61, 5.23], [8.68, 2.25, 5.98], [2.89, 2.26, 6.01], [4.33, 6.95, 6.87], [7.24, 6.95, 6.85], [10.12, 6.96, 6.87], [1.44, 6.96, 6.88], [0.02, 4.62, 7.76], [5.79, 4.59, 7.75], [7.22, 2.21, 8.47], [4.35, 2.23, 8.52], [10.15, 2.25, 8.45], [1.46, 2.26, 8.53], [8.67, 6.95, 9.37], [2.9, 6.96, 9.4], [1.51, 4.7, 10.4], [10.1, 4.72, 10.35], [7.22, 4.66, 10.42], [4.4, 4.67, 10.47], [5.9, 2.04, 10.94], [0.01, 2.36, 10.95], [1.56, 7.06, 11.91], [4.34, 7.01, 11.92], [7.21, 6.99, 11.92], [10.0, 7.04, 11.9], [10.18, 2.45, 13.22], [1.39, 2.39, 13.25], [5.29, 3.45, 12.96], [10.1, 0.12, 14.61], [1.32, 0.06, 14.63], [4.32, 0.23, 14.56], [6.96, -0.12, 14.86], [2.94, 2.52, 15.46], [8.68, 2.6, 15.61], [10.13, 4.86, 16.19], [1.42, 4.86, 16.2], [4.35, 4.85, 16.25], [7.23, 4.87, 16.33], [-0.01, 0.1, 17.15], [5.75, 0.12, 17.26], [10.11, 2.47, 18.04], [1.46, 2.47, 18.01], [4.32, 2.48, 18.02], [7.24, 2.48, 18.07], [2.88, 4.82, 18.78], [8.68, 4.83, 18.8], [7.23, 0.13, 19.68], [4.31, 0.13, 19.67], [1.44, 0.12, 19.66], [10.11, 0.12, 19.68], [-0.0, 2.46, 20.55], [5.77, 2.49, 20.56], [4.32, 4.86, 21.28], [7.23, 4.86, 21.28], [1.43, 4.84, 21.28], [10.13, 4.84, 21.29], [2.9, 0.13, 22.19], [8.65, 0.13, 22.2], [10.06, 2.38, 23.18], [1.49, 2.38, 23.18], [4.36, 2.42, 23.29], [7.2, 2.42, 23.29], [8.66, 11.65, 2.74], [2.9, 11.65, 2.74], [1.43, 9.3, 3.41], [10.14, 9.3, 3.41], [7.23, 9.28, 3.47], [4.34, 9.28, 3.47], [0.0, 14.06, 4.35], [5.78, 14.04, 4.34], [1.45, 11.7, 5.22], [10.13, 11.69, 5.21], [7.23, 11.68, 5.2], [4.33, 11.68, 5.21], [8.69, 9.32, 5.97], [2.89, 9.33, 5.98], [4.32, 14.04, 6.84], [7.24, 14.03, 6.83], [10.13, 14.04, 6.86], [1.45, 14.05, 6.87], [0.01, 11.69, 7.74], [5.78, 11.65, 7.7], [7.24, 9.29, 8.45], [4.33, 9.3, 8.46], [10.14, 9.32, 8.48], [1.44, 9.32, 8.47], [8.65, 14.02, 9.32], [2.91, 14.07, 9.38], [1.52, 11.8, 10.37], [10.05, 11.78, 10.36], [7.21, 11.66, 10.26], [4.36, 11.73, 10.4], [5.78, 9.32, 10.9], [0.04, 9.45, 10.93], [1.57, 14.15, 11.92], [4.36, 14.01, 11.87], [7.12, 13.76, 11.8], [9.89, 14.13, 11.93], [7.18, 9.52, 13.18], [4.38, 9.55, 13.18], [10.07, 9.46, 13.22], [1.49, 9.48, 13.22], [5.75, 11.93, 13.68], [10.11, 7.1, 14.61], [1.36, 7.15, 14.63], [4.38, 7.19, 14.64], [7.17, 7.17, 14.64], [2.91, 9.58, 15.56], [8.65, 9.56, 15.54], [10.14, 11.97, 16.19], [1.43, 11.95, 16.21], [4.36, 11.98, 16.26], [7.23, 11.87, 16.35], [-0.01, 7.18, 17.16], [5.78, 7.18, 17.16], [10.1, 9.54, 18.03], [1.45, 9.54, 18.04], [4.32, 9.54, 18.04], [7.21, 9.53, 18.06], [2.88, 11.91, 18.79], [8.67, 11.91, 18.81], [7.23, 7.2, 19.68], [4.32, 7.2, 19.67], [1.44, 7.19, 19.67], [10.12, 7.19, 19.68], [0.0, 9.54, 20.56], [5.77, 9.56, 20.58], [4.32, 11.94, 21.28], [7.23, 11.94, 21.28], [1.43, 11.92, 21.28], [10.13, 11.91, 21.29], [2.9, 7.2, 22.19], [8.65, 7.2, 22.19], [10.06, 9.46, 23.18], [1.49, 9.46, 23.18], [4.36, 9.49, 23.29], [7.2, 9.49, 23.3], [7.56, 1.78, 13.25]]}, "run_times": ["search for forms and paths on the learned potential PET-MAD (239 atoms): 5,752 s on 16 vCPUs (AMD EPYC).", "r²SCAN relaxations of forms, paths and saddles in the DFT code, 17 runs (239 atoms): 10 to 126 s each on one H100.", "force constants on the learned potential PET-MAD, from which DFT's optimiser starts, 11 runs (239 atoms): 86 to 948 s each on 8 vCPUs (AMD EPYC, Intel Xeon).", "search for forms and paths on the learned potential PET-MAD, 14 runs (107 to 239 atoms): 3 to 1,798 s each on 8 vCPUs (AMD EPYC, Intel Xeon).", "r²SCAN single point, with a search for lower electronic states, in the DFT code, 9 runs (239 atoms): 41 to 59 s each on one H100.", "PBEsol stresses of the perfect crystal, for its lattice, in the DFT code (4 atoms): 5 s on 16 vCPUs (AMD EPYC).", "PBEsol single point, with a search for lower electronic states, in the DFT code, 3 runs (239 atoms): 24 to 29 s each on one H100.", "RPBE stresses of the perfect crystal, for its lattice, in the DFT code (4 atoms): 5 s on 16 vCPUs (AMD EPYC).", "RPBE single point, with a search for lower electronic states, in the DFT code, 3 runs (239 atoms): 26 to 27 s each on one H100.", "r²SCAN single point, with a search for lower electronic states, in the DFT code (240 atoms): 1,239 s on 16 vCPUs (AMD EPYC).", "PBEsol single point, with a search for lower electronic states, in the DFT code (240 atoms): 476 s on 16 vCPUs (AMD EPYC).", "RPBE single point, with a search for lower electronic states, in the DFT code (240 atoms): 555 s on 16 vCPUs (AMD EPYC).", "r²SCAN relaxations of forms, paths and saddles in the DFT code, 6 runs (107 atoms): 107 to 504 s each on 8 vCPUs (AMD EPYC 9755).", "r²SCAN single point, with a search for lower electronic states, in the DFT code, 5 runs (107 to 108 atoms): 149 to 346 s each on 8 vCPUs (AMD EPYC, AMD EPYC 9755).", "PBEsol single point, with a search for lower electronic states, in the DFT code, 4 runs (107 to 108 atoms): 85 to 127 s each on 8 vCPUs (AMD EPYC, AMD EPYC 9755).", "RPBE single point, with a search for lower electronic states, in the DFT code, 4 runs (107 to 108 atoms): 95 to 150 s each on 8 vCPUs (AMD EPYC, AMD EPYC 9755)."]}